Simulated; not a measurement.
{"formula": "Pd5Cu2", "space_group": "C2/c", "property": "electric field gradients and quadrupole couplings", "method": {"name": "r²SCAN", "program": "our DFT code", "known_error": "In our tests on 74 crystals, none a known magnet or with a U, 83 quadrupole couplings lay typically 10% from the measured ones, but small ones can be far off, and in four salts with nearly degenerate d orbitals Fe's Mössbauer splittings were mostly 1.6 to 3 times too large."}, "notes": ["The gradients are for atoms at rest. Vzz is the tensor's principal value of largest size. A coupling is the size of eQVzz/h, for the isotope's tabulated quadrupole moment Q (Stone, IAEA, INDC(NDS)-0833, 2021). A site's number counts its element's sites in the structure's order.", "The gradients are those of the magnetic state, whose order, uneven filling of the orbitals or slight distortion can give a site a gradient or an asymmetry that the structure's symmetry forbids. Where it makes a site's atoms differ, the largest is given. An NQR line leaves out the hyperfine field of that order, which would split it."], "caution": "Some of these results are doubtful; see the notes after them.", "structure": {"cell": {"a": 12.112, "b": 4.651, "c": 7.011, "beta": 93.34}, "sites": [["Pd", "4e", 0, 0.1817, 0.25], ["Pd", "8f", 0.1366, 0.1756, 0.9624], ["Pd", "8f", 0.215, 0.3327, 0.3219], ["Cu", "8f", 0.0704, 0.3279, 0.6078]], "relaxed_in": "r²SCAN", "starting_structure": "a calculated one from the Alexandria database"}, "values": {"sites": {"Pd1": {"Vzz_1e21_V_per_m2": 1.58, "asymmetry": 0.38, "isotope": "105Pd", "quadrupole_coupling_size_MHz": 25.3, "highest_NQR_line_MHz": 7.38}, "Pd2": {"Vzz_1e21_V_per_m2": -1.45, "asymmetry": 0.31, "isotope": "105Pd", "quadrupole_coupling_size_MHz": 23.2, "highest_NQR_line_MHz": 6.84}, "Pd3": {"Vzz_1e21_V_per_m2": -1.75, "asymmetry": 0.5, "isotope": "105Pd", "quadrupole_coupling_size_MHz": 27.9, "highest_NQR_line_MHz": 8.01}, "Cu": {"Vzz_1e21_V_per_m2": -0.6, "asymmetry": 0.44, "Vzz_axis": "towards a neighbouring Pd", "isotope": "63Cu", "quadrupole_coupling_size_MHz": 3.18, "highest_NQR_line_MHz": 1.64}}}, "ground_state": {"method": "r²SCAN", "program": "our DFT code", "energy_above_hull_meV_per_atom": 34, "magnetic_order": "ferromagnetic", "kind_of_order_is_decided_in_this_method": false}, "notes_on_the_results": {"notes": ["By Löwdin's projections, Cu's d orbitals hold 9.78 electrons, and dxy + dx²−y² − (dxz + dyz)/2 − dz² is 0.00, with z along the axis of Vzz. These counts move charge from anions to cations, so they compare only between sites with like neighbours, and to about 0.03 electron. A positive imbalance makes Vzz more positive, but uneven p orbitals, which aren't counted, often outweigh it.", "The gradient at Pd1, Pd2 and Pd3 is what is left of large parts that cancel. In our repeats of gradients over 0.3 × 10²¹ V/m² that passed our other checks, our DFT code's and VASP's sizes differed by over a quarter at 3 of 36 sites of Pd and 12 of 55 of Pt.", "At Pd1, Pd2 and Pd3, a coarser mesh of k-points may change the gradient by up to a quarter, or by 0.04 × 10²¹ V/m² where it is small.", "The remaining notes are on the crystal's structure and ground state.", "The magnetic order is undecided, since the lowest states are too close to rank with confidence. DFT often gives a metal weak moments that the real one lacks, so this one's may not be real."]}, "run_times": {"this_property": ["Our DFT code, r²SCAN single point with electric field gradients, 2 runs (14 atoms, spin-polarised): 95 s (960 k-points) and 2.1 min (480 k-points) on 16 vCPUs.", "Our DFT code, r²SCAN single point (14 atoms, 480 k-points, spin-polarised): 1.7 min on 16 vCPUs (AMD EPYC).", "Together these used 86 vCPU-minutes."]}}